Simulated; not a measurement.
{"material": "ScRu on AlGaN₂(0001)", "family": "contacts to nitride semiconductors", "design": {"semiconductor": "AlGaN2", "face": "(0001)", "contact": "ScRu"}, "name": "ScRu on AlGaN₂(0001)", "semiconductor": "AlGaN2", "semiconductor_face": "(0001)", "contact": "ScRu", "contact_structure": "relaxed from COD 1523180", "contact_space_group": "Pm-3m", "spin": "none, so any magnetic order is left out", "terminating_element": null, "segregated_element": null, "method": "Periodic cells of alternating semiconductor and contact, each with two interfaces and its own orientation of the contact, which takes the strain. The learned potential PET-MAD chose each cell's endings and arrangement. Our DFT code then relaxed all but the semiconductor's middle in r²SCAN (PAW, 480 eV). A barrier joins r²SCAN's Fermi level to the bulk's HSE06 band edges through the electrostatic potential in that middle, with spin–orbit coupling in the valence edge. It is the named face's, and the interface energy is the mean of that face's and the opposite one's. The interface energy is against the bulk semiconductor and the strained contact, whose strain energy is the learned potential's, at the chemical potentials given, which are in the middle of any range that is left free, and against the pure element for any added atoms. That with no reservoir has each cell at the potentials that favour it least, of those that the two crystals allow with the difference between the two mixed elements held as given. A relaxation has settled once its forces are under 0.12 eV/Å and the next step promises under 0.03 eV, or once they are under 0.35 eV/Å and two steps have gained under 0.03 eV.", "check_against_measurements": {"summary": "This method failed its comparison with measurements on such contacts. Against published electron barriers of 13 contacts on GaN and AlN, it was 1.16 eV off (root mean square), though studies of n-type and p-type layers differ by more than that among themselves. Within one study, the difference between two contacts was 1.00 eV off, which is worse than the 0.42 eV of predicting none. AlGaN₂, BN, most compounds and interface energies are unchecked. That comparison came before the search was made to favour stoichiometric faces, and a rerun of most of its cases was still worse than predicting none. The calculated gaps of GaN and AlN are 3.15 and 5.61 eV, against a measured 3.43 (Liu et al., MRS Proceedings) and 6.02 (Physical Review B 82, 075208, 2010). So these values are this method's, and aren't known to be a real contact's.", "properties": {}}, "notes": ["across this face the ordered alloy is a stack of pure planes, and each face is tried with only three of its four endings, so which parent compound's layer the contact meets, and a surplus of up to a plane, needn't be a preference", "on this polar face the barrier is rough, as the potential's slope in the semiconductor's middle is followed in a straight line to the face", "every interface is clean and at 0 K; the search lets the outer 3 to 4 Å of each crystal mix, which for a reactive metal can take up most or all of the contact, as that may be only 11 Å thick", "the search is short and can miss the lowest arrangement, and the barriers have no image lowering or band bending", "the k-mesh is shifted to leave out the zone's centre, so states at a band's very edge aren't sampled; a negative barrier means that the Fermi level lies in the band, and its size is rough", "VASP supplied the band edges' small steps from the k-mesh to the true extrema, and the spin–orbit shift", "the two mixed elements' chemical potentials differ as the energies of formation of AlN and GaN do, or as nearly as the contact allows", "in choosing the cells, any more or less N than a stoichiometric face has was priced at whichever end of the semiconductor's range of chemical potentials favours it least", "AlGaN₂ is an ordered crystal, which stands for the alloy with equal parts", "the search could add or remove outer atoms, so the element that meets the contact needn't be the one that usually ends this face"], "caution": "Some of these results are doubtful; see the notes after them.", "electron_barrier_eV": 2.26, "hole_barrier_eV": 1.92, "hse06_band_gap_eV": 4.18, "interface_energy_J_per_m2": 0.42, "interface_energy_with_no_reservoir_J_per_m2": 0.97, "values_are": "means over the cells", "cells_without_a_result": 0, "barrier_standard_error_eV": 0.2, "barrier_standard_error_is": "from these cells' scatter", "chemical_potentials_against_the_elements_eV": {"Al": -2.6, "Ga": -0.65, "N": -0.65, "Sc": -0.58, "Ru": -0.58}, "cells": [{"contact_face": "(111)", "contact_strains_percent": [6.4, 6.4], "area_angstrom2": 60.0, "formula": "Al28Ga34N62Ru20Sc25", "electron_barrier_eV": 2.06, "hole_barrier_eV": 2.12, "interface_energy_J_per_m2": 0.69, "rough_electron_barrier_at_the_opposite_face_eV": 0.88, "k_mesh": [4, 4, 1], "largest_force_eV_per_angstrom": 0.118, "relaxation_settled": true, "thickest_mixed_layer_angstrom": 2.3, "contact_atoms": 45, "contact_atoms_over_3.6_angstrom_from_the_semiconductors": 26, "structure_from_the_learned_potential": {"lattice_angstrom": [[-1.573, 8.172, 0.0], [-6.291, -5.448, 0.0], [0.907, 3.244, 36.432]], "species": ["Ru", "Ru", "Ru", "Sc", "Sc", "Sc", "Ru", "Ru", "Sc", "Sc", "Sc", "N", "N", "N", "N", "N", "N", "N", "Ga", "Ga", "Ga", "Ga", "Ga", "Ga", "Ga", "N", "N", "N", "N", "N", "N", "N", "Al", "Al", "Al", "Al", "Al", "Al", "Al", "N", "N", "N", "N", "N", "N", "N", "Ga", "Ga", "Ga", "Ga", "Ga", "Ga", "Ga", "N", "N", "N", "N", "N", "N", "N", "Al", "Al", "Al", "Al", "Al", "Al", "Al", "N", "N", "N", "N", "N", "N", "N", "Ga", "Ga", "Ga", "Ga", "Ga", "Ga", "Ga", "N", "N", "N", "N", "N", "N", "N", "Al", "Al", "Al", "Al", "Al", "Al", "Al", "N", "N", "N", "N", "N", "N", "N", "Ga", "Ga", "Ga", "Ga", "Ga", "Ga", "Ga", "Al", "Al", "N", "N", "N", "N", "N", "Al", "N", "N", "Al", "Al", "Al", "Al", "Ga", "N", "N", "N", "N", "Ga", "N", "Sc", "Sc", "Ga", "Ga", "N", "Ga", "Sc", "Sc", "Ru", "Ga", "Ru", "Ru", "Sc", "Sc", "Sc", "Ru", "Ru", "Ru", "Sc", "Sc", "Sc", "Ru", "Ru", "Ru", "Sc", "Sc", "Sc", "Ru", "Ru", "Ru", "Sc", "Sc", "Sc", "Ru", "Ru", "Ru", "Sc", "Sc", "Sc"], "cartesian_positions_angstrom": [[-2.102, 7.217, -14.39], [-5.288, -1.785, -14.391], [-3.646, 2.755, -14.391], [-2.922, -2.503, -13.551], [-1.09, 1.455, -13.578], [-5.448, 1.06, -13.584], [-6.333, 3.64, -12.596], [-3.158, 0.007, -12.596], [-1.786, 6.633, -12.02], [-5.945, -1.774, -12.021], [-3.296, 3.284, -12.02], [-1.558, 2.754, -10.699], [-3.131, 5.416, -10.702], [-6.329, -0.003, -10.698], [-4.767, -2.698, -10.537], [-1.571, 8.113, -10.538], [-3.146, 0.001, -10.513], [-4.666, 2.749, -10.518], [-6.22, 1.818, -9.882], [-6.323, -3.696, -9.885], [-4.756, 4.598, -9.881], [-1.576, 4.538, -9.831], [-3.103, 1.771, -9.797], [-4.702, -0.853, -9.807], [-1.631, -0.923, -9.807], [-6.277, 1.807, -7.928], [-6.304, -3.641, -7.931], [-4.719, 4.557, -7.928], [-1.573, 4.539, -7.913], [-3.126, 1.814, -7.883], [-4.726, -0.893, -7.89], [-1.582, -0.923, -7.89], [-4.717, 2.734, -7.324], [-7.855, 2.717, -7.324], [-4.728, -2.728, -7.324], [-6.296, 0.012, -7.298], [-1.559, 2.721, -7.296], [-3.154, 5.438, -7.297], [-3.145, -0.002, -7.278], [-4.722, -2.725, -5.447], [-6.295, 0.003, -5.432], [-3.147, -0.0, -5.42], [-4.719, 2.728, -5.447], [0.001, -0.001, -5.447], [-1.57, 2.727, -5.43], [-3.147, 5.445, -5.431], [-6.289, -3.635, -4.75], [-1.574, 4.541, -4.744], [-4.723, -0.911, -4.748], [-6.29, 1.82, -4.751], [-1.568, -0.908, -4.748], [-3.148, 1.822, -4.748], [-4.723, 4.541, -4.751], [-6.291, -3.632, -2.798], [-1.573, 4.54, -2.798], [-4.718, -0.908, -2.798], [-6.291, 1.816, -2.798], [-1.573, -0.908, -2.798], [-3.145, 1.816, -2.798], [-4.718, 4.54, -2.798], [-4.718, -2.724, -2.226], [-6.291, 0.0, -2.226], [-3.145, 0.0, -2.226], [-4.718, 2.724, -2.226], [0.0, 0.0, -2.226], [-1.573, 2.724, -2.226], [-3.145, 5.448, -2.226], [-4.718, -2.724, -0.334], [-6.291, 0.0, -0.334], [-3.145, 0.0, -0.334], [-4.718, 2.724, -0.334], [0.0, 0.0, -0.334], [-1.573, 2.724, -0.334], [-3.145, 5.448, -0.334], [-6.291, -3.632, 0.334], [-1.573, 4.54, 0.334], [-4.718, -0.908, 0.334], [-6.291, 1.816, 0.334], [-1.573, -0.908, 0.334], [-3.145, 1.816, 0.334], [-4.718, 4.54, 0.334], [-6.291, -3.632, 2.3], [-1.573, 4.54, 2.3], [-4.718, -0.908, 2.3], [-6.291, 1.816, 2.3], [-1.573, -0.908, 2.3], [-3.145, 1.816, 2.3], [-4.718, 4.54, 2.3], [-4.718, -2.724, 2.872], [-6.291, 0.0, 2.872], [-3.145, 0.0, 2.872], [-4.718, 2.724, 2.872], [0.0, 0.0, 2.872], [-1.573, 2.724, 2.872], [-3.145, 5.448, 2.872], [-4.716, -2.712, 4.794], [-6.285, 0.002, 4.757], [-3.149, 0.004, 4.768], [-4.729, 2.718, 4.792], [0.002, -0.004, 4.771], [-1.573, 2.729, 4.761], [-3.146, 5.441, 4.797], [-6.302, -3.635, 5.4], [-1.544, 4.54, 5.412], [-4.722, -0.88, 5.44], [-6.306, 1.795, 5.441], [-1.579, -0.895, 5.414], [-3.135, 1.818, 5.409], [-4.726, 4.532, 5.414], [-1.573, 2.737, 7.958], [-4.8, -2.663, 7.89], [-3.119, 1.82, 7.377], [-1.521, 4.543, 7.381], [-1.574, -0.894, 7.382], [-6.312, 1.772, 7.419], [-4.735, 4.515, 7.481], [-3.073, 5.468, 7.854], [-4.726, -0.859, 7.416], [-6.318, -3.625, 7.366], [-4.722, 2.605, 7.918], [-3.132, 0.024, 7.993], [-7.86, 2.739, 7.968], [-6.289, -0.008, 8.13], [-4.744, 4.51, 9.727], [-3.085, 5.329, 9.735], [-3.118, 0.099, 9.866], [-7.854, 2.778, 9.819], [-4.724, 2.642, 9.846], [-4.518, -0.959, 10.731], [-6.324, -0.081, 10.129], [-6.293, -3.599, 10.799], [-1.534, -1.01, 10.661], [-6.344, 1.941, 10.759], [-1.738, 4.106, 10.431], [-4.74, -2.674, 9.783], [-3.163, 1.847, 10.766], [-4.8, 4.147, 12.59], [-6.506, -0.263, 12.483], [-2.158, 3.103, 12.896], [-1.715, 0.538, 12.901], [-3.799, -1.252, 13.192], [-7.062, 2.437, 13.184], [-2.779, 6.083, 14.176], [-4.327, 1.375, 14.124], [-5.933, -3.1, 14.154], [-4.852, 4.15, 14.96], [-6.473, -0.388, 14.987], [-1.74, 0.537, 15.228], [-3.838, -1.282, 15.951], [-6.955, 2.345, 15.944], [-2.252, 3.249, 15.866], [-2.781, 5.976, 16.753], [-4.357, 1.44, 16.734], [-5.921, -3.117, 16.753], [-6.459, -0.379, 17.65], [-1.718, 0.529, 17.754], [-4.868, 4.154, 17.662], [-3.833, -1.299, 18.534], [-6.96, 2.341, 18.589], [-2.255, 3.257, 18.466], [-2.767, 5.991, 19.382], [-4.395, 1.427, 19.374], [-5.879, -3.113, 19.381], [-6.457, -0.36, 20.319], [-1.697, 0.526, 20.359], [-4.881, 4.136, 20.318], [-3.823, -1.281, 21.162], [-6.966, 2.342, 21.297], [-2.247, 3.246, 20.965]]}, "structure_relaxed_in_r2scan": {"lattice_angstrom": [[-1.573, 8.172, 0.0], [-6.291, -5.448, 0.0], [0.918, 2.7, 36.457]], "species": ["Ru", "Ru", "Ru", "Sc", "Sc", "Sc", "Ru", "Ru", "Sc", "Sc", "Sc", "N", "N", "N", "N", "N", "N", "N", "Ga", "Ga", "Ga", "Ga", "Ga", "Ga", "Ga", "N", "N", "N", "N", "N", "N", "N", "Al", "Al", "Al", "Al", "Al", "Al", "Al", "N", "N", "N", "N", "N", "N", "N", "Ga", "Ga", "Ga", "Ga", "Ga", "Ga", "Ga", "N", "N", "N", "N", "N", "N", "N", "Al", "Al", "Al", "Al", "Al", "Al", "Al", "N", "N", "N", "N", "N", "N", "N", "Ga", "Ga", "Ga", "Ga", "Ga", "Ga", "Ga", "N", "N", "N", "N", "N", "N", "N", "Al", "Al", "Al", "Al", "Al", "Al", "Al", "N", "N", "N", "N", "N", "N", "N", "Ga", "Ga", "Ga", "Ga", "Ga", "Ga", "Ga", "Al", "Al", "N", "N", "N", "N", "N", "Al", "N", "N", "Al", "Al", "Al", "Al", "Ga", "N", "N", "N", "N", "Ga", "N", "Sc", "Sc", "Ga", "Ga", "N", "Ga", "Sc", "Sc", "Ru", "Ga", "Ru", "Ru", "Sc", "Sc", "Sc", "Ru", "Ru", "Ru", "Sc", "Sc", "Sc", "Ru", "Ru", "Ru", "Sc", "Sc", "Sc", "Ru", "Ru", "Ru", "Sc", "Sc", "Sc", "Ru", "Ru", "Ru", "Sc", "Sc", "Sc"], "cartesian_positions_angstrom": [[-2.191, 7.216, -14.479], [-5.397, -1.767, -14.465], [-3.728, 2.784, -14.466], [-3.004, -2.497, -13.661], [-1.18, 1.505, -13.692], [-5.575, 1.046, -13.695], [-6.613, 3.661, -12.547], [-3.206, 0.038, -12.607], [-1.962, 6.717, -12.114], [-5.959, -1.761, -12.062], [-3.359, 3.181, -12.079], [-1.583, 2.767, -10.648], [-3.139, 5.441, -10.636], [-6.321, -0.026, -10.633], [-4.771, -2.712, -10.527], [-1.552, 8.123, -10.529], [-3.136, 0.005, -10.476], [-4.653, 2.746, -10.451], [-6.223, 1.797, -9.904], [-6.338, -3.68, -9.898], [-4.751, 4.596, -9.881], [-1.59, 4.549, -9.84], [-3.097, 1.777, -9.779], [-4.698, -0.862, -9.819], [-1.623, -0.916, -9.792], [-6.278, 1.807, -7.914], [-6.306, -3.641, -7.915], [-4.722, 4.561, -7.904], [-1.577, 4.539, -7.889], [-3.124, 1.815, -7.849], [-4.726, -0.898, -7.875], [-1.574, -0.92, -7.864], [-4.718, 2.735, -7.334], [-7.849, 2.717, -7.327], [-4.732, -2.727, -7.329], [-6.297, 0.011, -7.306], [-1.558, 2.725, -7.294], [-3.152, 5.437, -7.297], [-3.146, -0.003, -7.283], [-4.722, -2.726, -5.434], [-6.293, 0.002, -5.419], [-3.146, -0.002, -5.407], [-4.72, 2.728, -5.435], [0.004, 0.0, -5.433], [-1.568, 2.726, -5.412], [-3.146, 5.446, -5.414], [-6.288, -3.636, -4.755], [-1.572, 4.541, -4.75], [-4.722, -0.913, -4.755], [-6.288, 1.819, -4.758], [-1.567, -0.908, -4.754], [-3.149, 1.821, -4.757], [-4.723, 4.54, -4.758], [-6.291, -3.632, -2.798], [-1.573, 4.54, -2.798], [-4.718, -0.908, -2.798], [-6.291, 1.816, -2.798], [-1.573, -0.908, -2.798], [-3.145, 1.816, -2.798], [-4.718, 4.54, -2.798], [-4.718, -2.724, -2.226], [-6.291, 0.0, -2.226], [-3.145, 0.0, -2.226], [-4.718, 2.724, -2.226], [0.0, 0.0, -2.226], [-1.573, 2.724, -2.226], [-3.145, 5.448, -2.226], [-4.718, -2.724, -0.334], [-6.291, 0.0, -0.334], [-3.145, 0.0, -0.334], [-4.718, 2.724, -0.334], [0.0, 0.0, -0.334], [-1.573, 2.724, -0.334], [-3.145, 5.448, -0.334], [-6.291, -3.632, 0.334], [-1.573, 4.54, 0.334], [-4.718, -0.908, 0.334], [-6.291, 1.816, 0.334], [-1.573, -0.908, 0.334], [-3.145, 1.816, 0.334], [-4.718, 4.54, 0.334], [-6.291, -3.632, 2.3], [-1.573, 4.54, 2.3], [-4.718, -0.908, 2.3], [-6.291, 1.816, 2.3], [-1.573, -0.908, 2.3], [-3.145, 1.816, 2.3], [-4.718, 4.54, 2.3], [-4.718, -2.724, 2.872], [-6.291, 0.0, 2.872], [-3.145, 0.0, 2.872], [-4.718, 2.724, 2.872], [0.0, 0.0, 2.872], [-1.573, 2.724, 2.872], [-3.145, 5.448, 2.872], [-4.719, -2.718, 4.762], [-6.286, 0.011, 4.753], [-3.147, 0.013, 4.765], [-4.726, 2.712, 4.757], [0.012, -0.015, 4.768], [-1.582, 2.727, 4.757], [-3.151, 5.445, 4.762], [-6.3, -3.638, 5.403], [-1.556, 4.55, 5.412], [-4.724, -0.892, 5.434], [-6.278, 1.806, 5.478], [-1.578, -0.905, 5.426], [-3.157, 1.83, 5.449], [-4.725, 4.52, 5.422], [-1.562, 2.744, 7.927], [-4.73, -2.716, 7.883], [-3.155, 1.854, 7.424], [-1.539, 4.553, 7.359], [-1.584, -0.91, 7.381], [-6.274, 1.791, 7.458], [-4.731, 4.512, 7.366], [-3.145, 5.422, 7.888], [-4.726, -0.882, 7.382], [-6.31, -3.639, 7.348], [-4.73, 2.735, 8.095], [-3.151, 0.025, 7.967], [-7.86, 2.724, 7.963], [-6.286, -0.025, 8.093], [-4.764, 4.771, 10.537], [-3.1, 5.276, 9.728], [-3.127, 0.07, 9.828], [-7.843, 2.749, 9.809], [-4.743, 2.746, 10.076], [-4.539, -0.976, 10.648], [-6.33, -0.141, 10.077], [-6.177, -3.632, 10.802], [-1.505, -1.06, 10.599], [-6.397, 1.781, 10.728], [-1.752, 4.023, 10.357], [-4.752, -2.68, 9.704], [-3.131, 1.76, 10.756], [-4.806, 3.244, 12.638], [-6.497, -0.51, 12.438], [-2.059, 2.801, 12.819], [-1.636, 0.327, 12.905], [-3.935, -2.069, 12.936], [-7.169, 1.96, 13.186], [-2.904, 5.587, 14.015], [-4.305, 0.708, 14.241], [-5.885, -3.551, 14.122], [-4.899, 3.608, 15.035], [-6.501, -0.888, 14.945], [-1.77, -0.03, 15.199], [-3.861, -1.878, 15.915], [-7.023, 1.786, 15.934], [-2.28, 2.747, 15.795], [-2.829, 5.451, 16.679], [-4.385, 0.882, 16.73], [-5.986, -3.658, 16.722], [-6.515, -0.944, 17.594], [-1.784, -0.002, 17.727], [-4.904, 3.623, 17.627], [-3.899, -1.84, 18.517], [-7.023, 1.802, 18.566], [-2.307, 2.726, 18.424], [-2.826, 5.444, 19.323], [-4.464, 0.892, 19.339], [-5.959, -3.647, 19.328], [-6.52, -0.893, 20.258], [-1.795, -0.022, 20.323], [-4.946, 3.61, 20.281], [-3.908, -1.818, 21.11], [-7.058, 1.814, 21.252], [-2.322, 2.709, 20.946]]}}, {"contact_face": "(111)", "contact_strains_percent": [6.4, 6.4], "area_angstrom2": 60.0, "formula": "Al28Ga33N63Ru21Sc28", "electron_barrier_eV": 2.46, "hole_barrier_eV": 1.73, "interface_energy_J_per_m2": 0.16, "rough_electron_barrier_at_the_opposite_face_eV": 0.55, "k_mesh": [4, 4, 1], "largest_force_eV_per_angstrom": 0.098, "relaxation_settled": true, "thickest_mixed_layer_angstrom": 2.9, "contact_atoms": 49, "contact_atoms_over_3.6_angstrom_from_the_semiconductors": 28, "structure_from_the_learned_potential": {"lattice_angstrom": [[-1.573, 8.172, 0.0], [-6.291, -5.448, 0.0], [-0.465, 3.088, 37.939]], "species": ["Ru", "Ru", "Sc", "Sc", "Sc", "Ru", "Ru", "Ru", "Ru", "Sc", "Sc", "Sc", "Sc", "Sc", "N", "N", "N", "N", "N", "N", "N", "Ga", "Ga", "Ga", "Ga", "Ga", "Ga", "Ga", "N", "N", "N", "N", "N", "N", "N", "Al", "Al", "Al", "Al", "Al", "Al", "Al", "N", "N", "N", "N", "N", "N", "N", "Ga", "Ga", "Ga", "Ga", "Ga", "Ga", "Ga", "N", "N", "N", "N", "N", "N", "N", "Al", "Al", "Al", "Al", "Al", "Al", "Al", "N", "N", "N", "N", "N", "N", "N", "Ga", "Ga", "Ga", "Ga", "Ga", "Ga", "Ga", "N", "N", "N", "N", "N", "N", "N", "Al", "Al", "Al", "Al", "Al", "Al", "Al", "N", "N", "N", "N", "N", "N", "N", "Ga", "Ga", "Ga", "Ga", "Ga", "Ga", "Ga", "Al", "Al", "Al", "N", "Al", "N", "N", "N", "N", "N", "N", "Al", "Al", "Al", "N", "N", "Ga", "Sc", "Sc", "N", "Sc", "N", "Ga", "N", "Ga", "N", "N", "Sc", "Ga", "Sc", "Ga", "Ru", "Ru", "Ru", "Sc", "Sc", "Sc", "Ru", "Ru", "Ru", "Sc", "Sc", "Sc", "Ru", "Ru", "Ru", "Sc", "Sc", "Sc", "Ru", "Ru", "Ru", "Sc", "Sc", "Sc", "Ru", "Ru", "Ru", "Sc", "Sc", "Sc"], "cartesian_positions_angstrom": [[-6.27, 3.816, -15.441], [-1.532, 4.731, -15.403], [-5.867, 1.139, -14.881], [-4.119, 5.434, -14.829], [-0.883, 2.161, -14.806], [-3.081, 0.187, -14.293], [-2.173, 7.539, -13.905], [-3.678, 2.626, -13.911], [-4.941, -1.501, -13.907], [-6.274, 3.665, -12.833], [-1.544, 4.978, -12.749], [-4.766, 0.922, -12.024], [-3.103, -1.83, -11.991], [-1.537, 1.006, -11.982], [-3.134, 5.446, -10.638], [-3.149, 0.002, -10.659], [-6.318, 0.018, -10.649], [-4.599, -2.74, -10.6], [-1.56, 2.698, -10.561], [-4.786, 2.628, -10.586], [-0.049, 0.115, -10.568], [-1.575, 4.516, -9.878], [-4.669, 4.437, -9.862], [-6.404, 1.836, -9.854], [-4.796, -0.947, -9.839], [-6.21, -3.55, -9.825], [-1.501, -0.937, -9.812], [-3.158, 1.878, -9.802], [-1.572, 4.541, -7.931], [-4.702, 4.519, -7.918], [-4.722, -0.906, -7.923], [-6.316, 1.815, -7.912], [-1.576, -0.908, -7.903], [-6.271, -3.611, -7.891], [-3.149, 1.812, -7.894], [-6.303, 0.004, -7.311], [-3.142, 5.436, -7.308], [-1.564, 2.731, -7.306], [-4.734, 2.714, -7.302], [-4.697, -2.728, -7.302], [-0.001, 0.015, -7.297], [-3.15, -0.003, -7.307], [-4.711, -2.721, -5.436], [-6.292, -0.001, -5.441], [-3.148, -0.001, -5.441], [-4.724, 2.721, -5.435], [-0.005, 0.004, -5.432], [-1.575, 2.726, -5.438], [-3.145, 5.448, -5.44], [-6.289, -3.627, -4.75], [-1.573, 4.541, -4.749], [-4.719, -0.906, -4.749], [-6.296, 1.816, -4.749], [-1.575, -0.908, -4.75], [-3.147, 1.817, -4.751], [-4.716, 4.539, -4.748], [-6.291, -3.632, -2.798], [-1.573, 4.54, -2.798], [-4.718, -0.908, -2.798], [-6.291, 1.816, -2.798], [-1.573, -0.908, -2.798], [-3.145, 1.816, -2.798], [-4.718, 4.54, -2.798], [-4.718, -2.724, -2.226], [-6.291, 0.0, -2.226], [-3.145, 0.0, -2.226], [-4.718, 2.724, -2.226], [0.0, 0.0, -2.226], [-1.573, 2.724, -2.226], [-3.145, 5.448, -2.226], [-4.718, -2.724, -0.334], [-6.291, 0.0, -0.334], [-3.145, 0.0, -0.334], [-4.718, 2.724, -0.334], [0.0, 0.0, -0.334], [-1.573, 2.724, -0.334], [-3.145, 5.448, -0.334], [-6.291, -3.632, 0.334], [-1.573, 4.54, 0.334], [-4.718, -0.908, 0.334], [-6.291, 1.816, 0.334], [-1.573, -0.908, 0.334], [-3.145, 1.816, 0.334], [-4.718, 4.54, 0.334], [-6.291, -3.632, 2.3], [-1.573, 4.54, 2.3], [-4.718, -0.908, 2.3], [-6.291, 1.816, 2.3], [-1.573, -0.908, 2.3], [-3.145, 1.816, 2.3], [-4.718, 4.54, 2.3], [-4.718, -2.724, 2.872], [-6.291, 0.0, 2.872], [-3.145, 0.0, 2.872], [-4.718, 2.724, 2.872], [0.0, 0.0, 2.872], [-1.573, 2.724, 2.872], [-3.145, 5.448, 2.872], [-4.666, -2.741, 4.806], [-6.262, -0.045, 4.738], [-3.149, 0.013, 4.78], [-4.736, 2.74, 4.77], [-0.054, 0.009, 4.74], [-1.589, 2.718, 4.955], [-3.17, 5.462, 4.778], [-6.223, -3.651, 5.352], [-1.585, 4.624, 5.366], [-4.678, -0.924, 5.425], [-6.319, 1.812, 5.446], [-1.606, -0.907, 5.446], [-3.256, 1.789, 5.466], [-4.678, 4.508, 5.536], [-1.529, 2.754, 7.376], [-1.343, 8.042, 7.533], [-4.633, 2.839, 8.374], [-1.487, -0.883, 7.429], [-6.214, 0.186, 7.539], [-1.481, 4.597, 7.388], [-4.621, 4.561, 7.53], [-3.156, 1.878, 7.514], [-6.217, -3.657, 7.522], [-6.263, 1.762, 8.51], [-4.635, -0.822, 7.424], [-3.014, 0.06, 8.141], [-2.993, 5.508, 8.169], [-4.606, -2.634, 8.05], [-2.852, 0.163, 10.006], [-2.804, 5.574, 10.038], [-6.347, 1.657, 10.346], [-0.097, 1.838, 10.314], [-3.183, 1.913, 11.114], [-4.631, -2.628, 9.889], [-4.398, -0.947, 11.044], [-4.704, 2.988, 10.288], [-4.467, 4.87, 10.788], [-1.364, 8.196, 11.221], [-1.51, -0.918, 11.087], [-5.995, 0.232, 11.517], [-1.449, 2.902, 11.371], [-1.584, 4.865, 11.911], [-5.161, -2.748, 13.161], [-5.881, 3.143, 12.449], [-2.92, 0.264, 13.246], [-5.355, 1.091, 13.364], [-2.774, -2.229, 13.176], [-1.181, 2.216, 13.37], [-3.463, 3.234, 14.45], [-0.408, -0.52, 14.377], [-5.179, -0.917, 14.871], [-1.549, 5.107, 15.167], [-4.639, -4.12, 15.151], [-3.0, 0.61, 15.548], [-2.52, -2.218, 16.195], [-0.928, 2.321, 16.206], [-5.693, 1.6, 16.306], [-0.449, -0.382, 17.023], [-5.149, -1.238, 17.233], [-3.57, 3.287, 17.071], [-4.639, -3.977, 17.956], [-3.035, 0.552, 18.068], [-1.501, 5.108, 17.916], [-2.531, -2.216, 18.842], [-0.984, 2.383, 18.856], [-5.658, 1.491, 18.891], [-0.415, -0.371, 19.721], [-5.176, -1.272, 19.792], [-3.576, 3.308, 19.669], [-4.698, -3.977, 20.563], [-3.031, 0.478, 20.634], [-1.442, 5.14, 20.61], [-2.509, -2.239, 21.449], [-1.021, 2.386, 21.457], [-5.616, 1.504, 21.454]]}, "structure_relaxed_in_r2scan": {"lattice_angstrom": [[-1.573, 8.172, 0.0], [-6.291, -5.448, 0.0], [-0.119, 3.11, 37.768]], "species": ["Ru", "Ru", "Sc", "Sc", "Sc", "Ru", "Ru", "Ru", "Ru", "Sc", "Sc", "Sc", "Sc", "Sc", "N", "N", "N", "N", "N", "N", "N", "Ga", "Ga", "Ga", "Ga", "Ga", "Ga", "Ga", "N", "N", "N", "N", "N", "N", "N", "Al", "Al", "Al", "Al", "Al", "Al", "Al", "N", "N", "N", "N", "N", "N", "N", "Ga", "Ga", "Ga", "Ga", "Ga", "Ga", "Ga", "N", "N", "N", "N", "N", "N", "N", "Al", "Al", "Al", "Al", "Al", "Al", "Al", "N", "N", "N", "N", "N", "N", "N", "Ga", "Ga", "Ga", "Ga", "Ga", "Ga", "Ga", "N", "N", "N", "N", "N", "N", "N", "Al", "Al", "Al", "Al", "Al", "Al", "Al", "N", "N", "N", "N", "N", "N", "N", "Ga", "Ga", "Ga", "Ga", "Ga", "Ga", "Ga", "Al", "Al", "Al", "N", "Al", "N", "N", "N", "N", "N", "N", "Al", "Al", "Al", "N", "N", "Ga", "Sc", "Sc", "N", "Sc", "N", "Ga", "N", "Ga", "N", "N", "Sc", "Ga", "Sc", "Ga", "Ru", "Ru", "Ru", "Sc", "Sc", "Sc", "Ru", "Ru", "Ru", "Sc", "Sc", "Sc", "Ru", "Ru", "Ru", "Sc", "Sc", "Sc", "Ru", "Ru", "Ru", "Sc", "Sc", "Sc", "Ru", "Ru", "Ru", "Sc", "Sc", "Sc"], "cartesian_positions_angstrom": [[-6.296, 3.777, -15.524], [-1.566, 4.683, -15.484], [-5.912, 1.109, -14.902], [-4.172, 5.439, -14.874], [-0.938, 2.076, -14.866], [-3.162, 0.163, -14.222], [-2.271, 7.491, -13.934], [-3.691, 2.66, -13.942], [-5.037, -1.512, -13.932], [-6.266, 3.682, -12.952], [-1.597, 4.777, -12.884], [-4.801, 0.879, -12.043], [-3.064, -1.836, -12.014], [-1.573, 1.018, -12.003], [-3.144, 5.458, -10.592], [-3.14, -0.0, -10.626], [-6.289, 0.012, -10.594], [-4.592, -2.736, -10.588], [-1.566, 2.701, -10.553], [-4.78, 2.622, -10.565], [-0.05, 0.113, -10.561], [-1.569, 4.53, -9.902], [-4.67, 4.433, -9.871], [-6.4, 1.837, -9.862], [-4.769, -0.951, -9.832], [-6.209, -3.548, -9.849], [-1.504, -0.924, -9.812], [-3.163, 1.873, -9.806], [-1.57, 4.54, -7.927], [-4.702, 4.518, -7.903], [-4.714, -0.908, -7.9], [-6.315, 1.816, -7.896], [-1.573, -0.907, -7.886], [-6.27, -3.611, -7.888], [-3.146, 1.81, -7.881], [-6.302, 0.002, -7.32], [-3.139, 5.434, -7.318], [-1.56, 2.733, -7.318], [-4.732, 2.713, -7.307], [-4.695, -2.731, -7.307], [0.001, 0.017, -7.304], [-3.145, -0.003, -7.305], [-4.709, -2.723, -5.426], [-6.29, -0.002, -5.434], [-3.145, -0.002, -5.426], [-4.721, 2.719, -5.425], [-0.002, 0.005, -5.423], [-1.572, 2.726, -5.432], [-3.142, 5.447, -5.432], [-6.288, -3.627, -4.751], [-1.571, 4.54, -4.751], [-4.718, -0.908, -4.75], [-6.294, 1.814, -4.751], [-1.572, -0.91, -4.751], [-3.144, 1.816, -4.752], [-4.713, 4.537, -4.75], [-6.291, -3.632, -2.798], [-1.573, 4.54, -2.798], [-4.718, -0.908, -2.798], [-6.291, 1.816, -2.798], [-1.573, -0.908, -2.798], [-3.145, 1.816, -2.798], [-4.718, 4.54, -2.798], [-4.718, -2.724, -2.226], [-6.291, 0.0, -2.226], [-3.145, 0.0, -2.226], [-4.718, 2.724, -2.226], [0.0, 0.0, -2.226], [-1.573, 2.724, -2.226], [-3.145, 5.448, -2.226], [-4.718, -2.724, -0.334], [-6.291, 0.0, -0.334], [-3.145, 0.0, -0.334], [-4.718, 2.724, -0.334], [0.0, 0.0, -0.334], [-1.573, 2.724, -0.334], [-3.145, 5.448, -0.334], [-6.291, -3.632, 0.334], [-1.573, 4.54, 0.334], [-4.718, -0.908, 0.334], [-6.291, 1.816, 0.334], [-1.573, -0.908, 0.334], [-3.145, 1.816, 0.334], [-4.718, 4.54, 0.334], [-6.291, -3.632, 2.3], [-1.573, 4.54, 2.3], [-4.718, -0.908, 2.3], [-6.291, 1.816, 2.3], [-1.573, -0.908, 2.3], [-3.145, 1.816, 2.3], [-4.718, 4.54, 2.3], [-4.718, -2.724, 2.872], [-6.291, 0.0, 2.872], [-3.145, 0.0, 2.872], [-4.718, 2.724, 2.872], [0.0, 0.0, 2.872], [-1.573, 2.724, 2.872], [-3.145, 5.448, 2.872], [-4.743, -2.71, 4.763], [-6.299, 0.017, 4.75], [-3.166, 0.021, 4.762], [-4.735, 2.733, 4.764], [-0.005, 0.015, 4.757], [-1.589, 2.725, 4.767], [-3.159, 5.46, 4.757], [-6.309, -3.627, 5.454], [-1.572, 4.551, 5.413], [-4.738, -0.891, 5.438], [-6.309, 1.823, 5.445], [-1.585, -0.883, 5.409], [-3.169, 1.834, 5.455], [-4.741, 4.554, 5.418], [-1.608, 2.778, 7.985], [-1.608, 8.16, 8.01], [-4.795, 2.779, 7.988], [-1.598, -0.869, 7.348], [-6.318, 0.023, 8.029], [-1.573, 4.567, 7.35], [-4.754, 4.577, 7.372], [-3.2, 1.854, 7.44], [-6.328, -3.624, 7.43], [-6.326, 1.831, 7.405], [-4.753, -0.878, 7.391], [-3.168, 0.007, 7.968], [-3.147, 5.484, 7.865], [-4.755, -2.686, 7.974], [-3.132, -0.028, 9.838], [-3.112, 5.504, 9.699], [-6.322, 1.791, 10.742], [-0.086, 1.788, 10.638], [-3.262, 1.878, 10.574], [-4.754, -2.672, 9.858], [-4.696, -0.868, 10.81], [-4.898, 2.888, 9.894], [-4.664, 4.749, 10.395], [-1.622, 8.072, 9.911], [-1.616, -0.978, 10.621], [-6.301, 0.037, 9.923], [-1.618, 2.851, 9.855], [-1.678, 4.658, 10.85], [-6.171, -3.433, 13.482], [-5.311, 3.605, 12.728], [-2.659, 0.058, 12.839], [-4.946, 1.241, 13.299], [-2.21, -2.391, 13.084], [-2.119, 2.487, 12.914], [-3.321, 3.328, 14.752], [-0.009, -0.846, 13.98], [-4.705, -1.216, 14.31], [-1.112, 5.047, 14.999], [-4.378, -4.04, 15.13], [-2.737, 0.532, 15.234], [-2.183, -2.094, 16.071], [-0.662, 2.302, 16.132], [-5.388, 1.372, 16.071], [-0.107, -0.421, 16.802], [-4.814, -1.277, 16.898], [-3.276, 3.247, 17.137], [-4.319, -4.007, 17.793], [-2.744, 0.512, 17.85], [-1.167, 5.077, 17.759], [-2.194, -2.248, 18.684], [-0.669, 2.358, 18.691], [-5.335, 1.461, 18.701], [-0.115, -0.39, 19.505], [-4.86, -1.282, 19.53], [-3.269, 3.265, 19.643], [-4.384, -3.99, 20.369], [-2.73, 0.475, 20.413], [-1.129, 5.115, 20.397], [-2.216, -2.212, 21.286], [-0.675, 2.365, 21.294], [-5.35, 1.456, 21.288]]}}], "notes_on_the_results": {"notes": ["in all of its cells the two crystals have mixed, so the interface isn't abrupt: the barrier there is that of the mixed layer found, and not of the contact's own crystal and face, and the interface energy includes the heat of that reaction, as far as this thin cell and short search let it go", "the search could add or remove atoms at the chemical potentials given, as if from a reservoir, and the interface energy includes what that gained; had the two crystals been their only source, with pure elements left over or the alloy's proportions shifted, the same cells would give 0.97 J/m², or less if those elements reacted in turn"]}, "run_times": ["structure search with the learned potential PET-MAD, 2 runs (169 to 173 atoms): 802 to 842 s each on 16 vCPUs (AMD EPYC).", "r²SCAN relaxation in our DFT code, 2 runs (169 to 173 atoms): 504 to 686 s each on 16 vCPUs (Intel Xeon).", "r²SCAN single point in our DFT code (169 atoms): 1,645 s on 16 vCPUs (Intel Xeon).", "r²SCAN single point in our DFT code (173 atoms): 392 s on 16 vCPUs (Intel Xeon)."]}